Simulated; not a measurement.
{"property": "XPS core-level shifts at a defect", "host": "α-Al₂O₃", "formula": "Al2O3", "space_group": "R-3c", "defect": "La on a site of Al next to a vacancy of O", "symbol": "La_Al–v_O(+2)", "charge": 2, "series": ["Core-level shifts of the host's atoms around a guest on a site of Al next to a vacancy of O in α-Al₂O₃"], "method": "Every value is calculated by DFT, and not measured, in the plane-wave PAW program VASP 6.6.1. The cell has 190 sites, on a lattice from r²SCAN in our DFT code, with one mean-value k-point, a cutoff of 410 eV and the PAW files Al_GW, La and O. The start is the lowest state of this charge in an earlier search of many sites, shapes and spins, in r²SCAN and HSE06. Its relaxation is in the meta-GGA r²SCAN, as a closed shell. That state's bonds, charges and core levels are used to choose at most three atoms, within 5.5 Å of the defect. On that structure, r²SCAN, the screened hybrid HSE06 and the GGA PBEsol give each one's binding energy as the difference of two total energies (ΔSCF), without and with a whole core hole. Its electron leaves the cell, the valence electrons relax, and the atoms and the other core electrons are held. The hole has no spin, and there is no spin–orbit coupling. Such an energy holds a constant of the PAW file, so only its shift is given, from a reference in the same supercell. Our own code aligns each cell with the perfect one by its far atoms' core levels, and takes out the potential of a charged defect's images, as Kumagai and Oba's point charges (Phys. Rev. B 89, 195205) in the crystal's calculated static permittivity. Bader charges are from critic2, with the smooth valence density summed in the whole density's basins, so they can differ from all-electron ones. The warm-ups start from neutral atoms' density, which in a charged cell draws a harmless warning from VASP's mixer (BRMIX).", "definitions": "A positive shift is to a higher binding energy. It's that between two peaks of one sample, with one Fermi level, in the limit of few defects. A defect that moves the Fermi level also moves all the peaks together, which isn't counted. A charged defect's own potential is counted, with no screening by free carriers or by a nearby defect of the other sign. The initial-state part is from the Kohn–Sham core level in the ground state, and the screening part is the rest, which is negative where the electrons screen the hole better than at the reference. The final state is the one that an SCF with a closed shell reached, and there are no satellites, widths or intensities. Few atoms lie beside a dilute defect, so a shift doesn't show that its peak could be seen. A small v is a vacancy.", "lab_check": "This method missed its lab check, whose mark was a mean miss of 25%. On 36 shifts of a host's atom with one or two known bonds changed, r²SCAN's mean miss was 0.63 eV, or 56% of the measured shifts' mean size (59% in HSE06 and 52% in PBEsol). Of the 34 that were measured at 0.3 eV or more, it gave 33 the right sign and 1 almost no shift, but it gave the smaller shift of Si–H in silicon the wrong sign. All are lines of O, C, Si, Ge or As, so no metal's line was checked, and none was measured at a lone defect in a bulk crystal. They are of the same bond at a surface, at an interface or in a film, where its strain, screening and charge differ. Our shift was too large in 13 of the 14 where our defect was charged (mostly O–H), and too small in 15 of the 22 where it was neutral. On 6 shifts between two forms of a guest, mostly in heavily doped or implanted samples, r²SCAN's mean miss was 2.55 eV (89%), with every sign right. Most of that miss is from two shifts in SiO₂ between forms of opposite charge, which it made about 2.5 times too large.", "known_error": "In our tests in r²SCAN, a cell about twice as large moved 35 shifts at 16 charged defects by a mean 0.02 eV (1.5% of their mean size) and at most 0.08, and 12 shifts at 6 neutral ones by a mean 0.04 eV (6%) and at most 0.15, at a deep defect in silicon. A cutoff of 600 eV with harder PAW files for the light elements moved 20 shifts by a mean 0.01 eV (0.7%). Like atoms' core levels in the perfect cells differ by up to 0.04 eV, and mostly by under 0.01, so a shift of under 0.1 eV means little. Searching 61 defects again, with three times the random moves, found a lower state at 7 of their 183 stable charges (4%).", "notes": ["La's own line isn't given, as charge that falls into its 4f shell splits that line.", "In our tests on a few gas molecules, the frozen core of this PAW file for Al put two Al 2p shifts a mean 0.15 eV (12%) off all-electron ΔSCF's in PySCF."], "lines": [{"line": "O 1s", "atom": "O18", "which": "the O whose bonds the defect changes most, or one of several such, which is on or near a site of its own, 2.6 Å from the nearest part of the defect", "neighbours_in_r²SCAN": "4 Al at 1.85 to 2.16 Å and 1 La at 2.80 Å", "Bader_charge_in_r²SCAN_e": -1.66, "against": "the line of O in the perfect crystal", "shift_eV": {"r²SCAN": 0.64, "HSE06": 0.66, "PBEsol": 0.63}, "agreement_between_methods": "The three methods agree on the sign. They span 0.03 eV, or 5% of their mean size.", "parts_in_r²SCAN_eV": {"initial_state": 0.92, "screening": -0.28}, "alignment_and_images_included_in_r²SCAN_eV": 0.71, "reference_sites_in_r²SCAN": [{"neighbours": "4 Al at 1.86 to 1.97 Å", "Bader_charge_e": -1.67}], "shift_in_r²SCAN_in_a_cell_of_380_sites_eV": 0.62}, {"line": "Al 2p", "atom": "Al13", "which": "the Al whose bonds the defect changes most, or one of several such, which is on or near a site of its own, 2.2 Å from the nearest part of the defect", "neighbours_in_r²SCAN": "5 O at 1.75 to 1.94 Å", "Bader_charge_in_r²SCAN_e": 2.46, "against": "the line of Al in the perfect crystal", "shift_eV": {"r²SCAN": 0.87, "HSE06": 0.91, "PBEsol": 0.84}, "agreement_between_methods": "The three methods agree on the sign. They span 0.07 eV, or 8% of their mean size.", "parts_in_r²SCAN_eV": {"initial_state": 0.95, "screening": -0.08}, "alignment_and_images_included_in_r²SCAN_eV": 0.71, "reference_sites_in_r²SCAN": [{"neighbours": "6 O at 1.86 to 1.97 Å", "Bader_charge_e": 2.51}], "shift_in_r²SCAN_in_a_cell_of_380_sites_eV": 0.87}, {"line": "O 1s", "atom": "O6", "which": "of the O at and around the defect, the one with the largest initial-state shift, which is on or near a site of its own, 2.0 Å from the nearest part of the defect", "neighbours_in_r²SCAN": "5 Al at 1.90 to 2.21 Å", "Bader_charge_in_r²SCAN_e": -1.7, "against": "the line of O in the perfect crystal", "shift_eV": {"r²SCAN": 1.22, "HSE06": 1.22, "PBEsol": 1.19}, "agreement_between_methods": "The three methods agree on the sign. They span 0.03 eV, or 2% of their mean size.", "parts_in_r²SCAN_eV": {"initial_state": 1.39, "screening": -0.17}, "alignment_and_images_included_in_r²SCAN_eV": 0.7, "reference_sites_in_r²SCAN": [{"neighbours": "4 Al at 1.86 to 1.97 Å", "Bader_charge_e": -1.67}], "shift_in_r²SCAN_in_a_cell_of_380_sites_eV": 1.24}], "structure_in_r²SCAN": {"shape": "One Al lies between the sites, with 6 O at 1.77 to 2.08 Å. One La lies 0.74 Å from a 6-fold site of Al, with 9 O at 2.20 to 2.98 Å. A 6-fold site of Al is empty, 1.59 Å from the Al and 2.37 Å from the La. A 4-fold site of O is empty, 3.28 Å from the Al and 1.14 Å from the La. The two empty sites are 1.97 Å apart. Those two atoms are 3.36 Å apart.", "largest_force_eV_per_Å": 0.03, "triplet_above_the_closed_shell_at_this_structure_and_k_point_eV": 4.65, "nearest_and_most_shifted_atoms": {"columns": "atom, x, y and z (Å from the defect's middle), Bader charge (e), and initial-state shift (eV; Al 2p and O 1s) from its own site in the perfect crystal, or for one of the defect's own atoms from its reference", "rows": ["Al1 -0.890 -0.248 -1.753 +2.49 +0.86", "La2 1.133 0.697 0.752 +2.07 –", "O3 -0.005 1.177 -1.175 -1.60 +0.73", "O4 -2.535 -0.133 -1.060 -1.67 +0.81", "O5 -0.049 -1.653 -0.990 -1.67 +1.08", "O6 -1.647 -1.506 -3.056 -1.70 +1.39", "O7 -1.493 1.068 1.273 -1.63 +0.27", "O8 -1.585 1.126 -3.130 -1.69 +1.13", "O9 0.680 -0.306 -3.111 -1.69 +1.17", "O10 -1.566 -1.498 1.329 -1.64 -0.02", "Al11 -1.075 -0.246 2.576 +2.48 +0.57", "O12 0.704 2.813 1.198 -1.56 +0.39", "Al13 1.691 -1.878 2.200 +2.46 +0.95", "O14 3.348 1.020 1.176 -1.58 +0.27", "O15 2.311 -0.174 -1.103 -1.60 +0.49", "Al16 -0.846 -0.222 -4.236 +2.50 +0.74", "O17 0.115 -1.577 3.286 -1.67 +1.12", "O18 -0.055 1.181 3.240 -1.66 +0.92", "O19 2.245 -0.354 3.228 -1.66 +1.20", "O20 3.116 -1.493 1.147 -1.66 +1.04", "O21 2.276 -2.981 3.420 -1.67 +1.05"]}, "primitive_cell_Å": ["-4.7596 0.0000 0.0000", "2.3798 -4.1219 0.0000", "-2.3798 1.3740 4.3321"], "supercell_matrix": [[-2, -3, -1], [0, 2, -1], [3, 0, -1]], "nearest_image_Å": 12.7}, "run_times": ["r²SCAN relaxation in VASP, with core levels and a triplet's single point (189 atoms): 744 s on 16 vCPUs (AMD EPYC).", "r²SCAN relaxation of the perfect cell in VASP, with core levels and Bader charges (190 atoms): 284 s on 16 vCPUs (AMD EPYC).", "r²SCAN single point in VASP, and its Bader charges in critic2, 2 runs (189 to 190 atoms): 226 to 248 s each on 16 vCPUs (AMD EPYC).", "r²SCAN single points without a core hole and with each, in VASP, from a semilocal warm-up, 3 runs (189 to 190 atoms): 305 to 1,196 s each on 16 vCPUs (AMD EPYC).", "HSE06 single point without a core hole, in VASP, from a semilocal warm-up, 2 runs (189 to 190 atoms): 979 to 1,294 s each on 16 vCPUs (AMD EPYC).", "HSE06 single point with a core hole, in VASP, from a semilocal warm-up, 5 runs (189 to 190 atoms): 1,090 to 1,567 s each on 16 vCPUs (AMD EPYC, Intel Xeon).", "PBEsol single points without a core hole and with each, in VASP, from a semilocal warm-up, 3 runs (189 to 190 atoms): 177 to 785 s each on 16 vCPUs (AMD EPYC).", "PBEsol single point without a core hole, in VASP, from a semilocal warm-up (190 atoms): 63 s on 16 vCPUs (Intel Xeon).", "r²SCAN relaxation in VASP, with core levels and a triplet's single point (379 atoms): 4,793 s on 32 vCPUs (AMD EPYC).", "r²SCAN relaxation of the perfect cell in VASP, with core levels (380 atoms): 366 s on 32 vCPUs (Intel Xeon).", "r²SCAN single points without a core hole and with each, in VASP, from a semilocal warm-up, 3 runs (379 to 380 atoms): 511 to 2,462 s each on 32 vCPUs (AMD EPYC, Intel Xeon)."]}